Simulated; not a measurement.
{"formula": "C16H12N6O6", "space_group": "P2_1/c", "property": "electric field gradients and quadrupole couplings", "method": {"name": "r²SCAN+rVV10", "program": "dft", "known_error": "In our tests on 74 crystals, 83 quadrupole couplings of various elements lay typically 10% from the measured ones, and within 25% four times in five, though small ones can be far off."}, "notes": ["The gradients are for atoms at rest. Vzz is the tensor's principal value of largest size. A coupling is the size of eQVzz/h, for the isotope's tabulated quadrupole moment Q (Stone, IAEA, INDC(NDS)-0833, 2021). A site's number counts its element's sites in the structure's order.", "Our tests had no ²H, and no ¹⁴N in a molecule. Where water or a CH₃, NH₃ or NH₄ group turns, a measured coupling is an average, and can be far smaller."], "caution": "Some of these results are doubtful; see the notes after them.", "values": {"sites": {"C1": {"Vzz_1e21_V_per_m2": 3.43, "asymmetry": 0.22}, "C2": {"Vzz_1e21_V_per_m2": -3.88, "asymmetry": 0.1}, "C3": {"Vzz_1e21_V_per_m2": 4.6, "asymmetry": 0.64}, "C4": {"Vzz_1e21_V_per_m2": 4.2, "asymmetry": 0.88}, "C5": {"Vzz_1e21_V_per_m2": 1.87, "asymmetry": 0.17}, "C6": {"Vzz_1e21_V_per_m2": 4.04, "asymmetry": 0.16}, "C7": {"Vzz_1e21_V_per_m2": -2.29, "asymmetry": 0.95}, "C8": {"Vzz_1e21_V_per_m2": 3.95, "asymmetry": 0.31}, "H1": {"Vzz_1e21_V_per_m2": 2.66, "asymmetry": 0.01, "isotope": "2H", "quadrupole_coupling_size_MHz": 0.184, "highest_NQR_line_MHz": 0.139}, "H2": {"Vzz_1e21_V_per_m2": 2.78, "asymmetry": 0.04, "isotope": "2H", "quadrupole_coupling_size_MHz": 0.192, "highest_NQR_line_MHz": 0.146}, "H3": {"Vzz_1e21_V_per_m2": 2.79, "asymmetry": 0.03, "isotope": "2H", "quadrupole_coupling_size_MHz": 0.193, "highest_NQR_line_MHz": 0.146}, "H4": {"Vzz_1e21_V_per_m2": 3.57, "asymmetry": 0.11, "isotope": "2H", "quadrupole_coupling_size_MHz": 0.247, "highest_NQR_line_MHz": 0.192}, "H5": {"Vzz_1e21_V_per_m2": 1.29, "asymmetry": 0.18, "isotope": "2H", "quadrupole_coupling_size_MHz": 0.089, "highest_NQR_line_MHz": 0.071}, "H6": {"Vzz_1e21_V_per_m2": 3.34, "asymmetry": 0.11, "isotope": "2H", "quadrupole_coupling_size_MHz": 0.231, "highest_NQR_line_MHz": 0.179}, "O1": {"Vzz_1e21_V_per_m2": -16.2, "asymmetry": 0.04, "isotope": "17O", "quadrupole_coupling_size_MHz": 10.1, "highest_NQR_line_MHz": 3.02}, "O2": {"Vzz_1e21_V_per_m2": -15.1, "asymmetry": 0.16, "isotope": "17O", "quadrupole_coupling_size_MHz": 9.37, "highest_NQR_line_MHz": 2.8}, "O3": {"Vzz_1e21_V_per_m2": -12.5, "asymmetry": 0.8, "isotope": "17O", "quadrupole_coupling_size_MHz": 7.76, "highest_NQR_line_MHz": 2.12}, "N1": {"Vzz_1e21_V_per_m2": -6.88, "asymmetry": 0.37, "Vzz_axis": "towards a neighbouring C", "isotope": "14N", "quadrupole_coupling_size_MHz": 3.4, "highest_NQR_line_MHz": 2.86}, "N2": {"Vzz_1e21_V_per_m2": -9.82, "asymmetry": 0.26, "Vzz_axis": "at 60° to its shortest bond (to C)", "isotope": "14N", "quadrupole_coupling_size_MHz": 4.85, "highest_NQR_line_MHz": 3.96}, "N3": {"Vzz_1e21_V_per_m2": -2.68, "asymmetry": 0.97, "Vzz_axis": "towards a neighbouring H", "isotope": "14N", "quadrupole_coupling_size_MHz": 1.32, "highest_NQR_line_MHz": 1.31}}}, "structure": {"cell": {"a": 6.997, "b": 8.191, "c": 14.012, "beta": 108.85}, "sites": [["C", "4e", 0.0064, 0.0317, 0.3505], ["C", "4e", 0.0854, 0.5846, 0.4151], ["C", "4e", 0.0847, 0.1214, 0.4384], ["C", "4e", 0.1383, 0.5687, 0.8231], ["C", "4e", 0.2903, 0.5439, 0.4575], ["C", "4e", 0.3705, 0.0767, 0.9071], ["C", "4e", 0.3942, 0.009, 0.468], ["C", "4e", 0.4063, 0.6223, 0.5476], ["H", "4e", -0.0101, 0.2058, 0.4622], ["H", "4e", 0.0934, 0.6421, 0.7553], ["H", "4e", 0.1507, 0.5386, 0.1956], ["H", "4e", 0.3563, 0.192, 0.1754], ["H", "4e", 0.428, 0.6589, 0.8553], ["H", "4e", 0.4755, 0.7615, 0.7242], ["O", "4e", 0.2695, 0.1493, 0.8304], ["O", "4e", 0.3403, 0.7295, 0.5916], ["O", "4e", 0.4987, 0.712, 0.2955], ["N", "4e", 0.0832, 0.1208, 0.1209], ["N", "4e", 0.277, 0.1083, 0.4976], ["N", "4e", 0.3314, 0.5778, 0.8817]], "relaxed_in": "r²SCAN+rVV10", "starting_structure": "a measured one from the Crystallography Open Database"}, "ground_state": {"method": "r²SCAN+rVV10", "program": "dft", "energy_above_hull_meV_per_atom": 270, "magnetic_order": "none"}, "notes_on_the_results": {"notes": ["By Löwdin's projections, N1's p orbital along the axis of Vzz holds 1.47 electrons, and the two across it 1.15 each on average; N2's p orbital along the axis of Vzz holds 1.61 electrons, and the two across it 1.13 each on average; N3's p orbital along the axis of Vzz holds 1.38 electrons, and the two across it 1.26 each on average. These counts move charge from anions to cations, so they compare only between sites with like neighbours, and to about 0.03 electron. In our tests such counts followed large changes of a gradient, but not always those of about 10%.", "Where the asymmetry is near 1, Vzz's sign and axis say little.", "The remaining notes are on the crystal's structure and ground state.", "Its volume ends 7% smaller than in the measured structure from which it began. The calculation leaves out thermal and zero-point expansion.", "In our tests on crystals of molecules, so narrow a gap in r²SCAN+rVV10 was typically 25 to 40% narrower than HSE06's, which may itself be too narrow."]}, "run_times": {"this_property": ["r²SCAN+rVV10 single point with electric field gradients (80 atoms, 60 k-points): 37 s on 16 vCPUs (Intel Xeon).", "r²SCAN+rVV10 single point (80 atoms, 60 k-points): 1.9 min on 16 vCPUs (Intel Xeon).", "Together these used 40 vCPU-minutes."]}}